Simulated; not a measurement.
{"formula": "Ga3AsTe2Se", "space_group": "Cm", "property": "large polarons", "method": {"name": "r²SCAN+rVV10, by Fröhlich's model and Feynman's solution of it, from the band masses, the Born charges and the vibrations at Γ, with the response to a field in r²SCAN", "program": "dft", "known_error": "In our tests on six simple semiconductors and halides, the electrons' coupling lay within 20% of the value that follows from measurements in five (listed by Devreese, arXiv:cond-mat/0004497) and was half of it in CuCl (whose measured phonon we took from memory), and holes, edges of d or f bands and compounds of Pb, Bi or Po weren't tested."}, "notes": ["Spin–orbit coupling is left out. Where an edge is made of the levels of As or Te or Se, other than s levels, it can change that carrier's mass severalfold, and the other values change with the mass.", "Masses are in electron masses, at the polar phonons' energy from each band edge, and α is the Fröhlich coupling. The model leaves out short-range forces, which can trap a carrier whatever its α.", "Here k is in the reciprocal vectors of the cell that is given.", "The remaining notes are on the crystal's structure and ground state.", "Without spin–orbit coupling, a narrow gap in r²SCAN+rVV10 of a compound of Sb, Te, Hg or Tl can be too wide as well as too narrow."], "caution": "Some of these results are doubtful; see the notes after them.", "values": {"electron_frohlich_coupling": 0.209, "electron_polaron_binding_meV": 4.8, "electron_polaron_mass_m_e": 0.12, "hole_frohlich_coupling": 0.424, "hole_polaron_binding_meV": 10, "hole_polaron_mass_m_e": 0.44, "mean_longitudinal_polar_phonon_meV": 23}, "structure": {"cell": {"a": 13.361, "b": 4.065, "c": 7.073, "beta": 99.12}, "sites": [["Ga", "2a", 0, 0, 0], ["Ga", "2a", 0.2358, 0, 0.7912], ["Ga", "2a", 0.4863, 0, 0.527], ["As", "2a", 0.4242, 0, 0.8335], ["Te", "2a", 0.6836, 0, 0.5537], ["Te", "2a", 0.9103, 0, 0.3132], ["Se", "2a", 0.1775, 0, 0.0867]], "relaxed_in": "r²SCAN+rVV10", "starting_structure": "a calculated one, made by putting other elements into a structure from the Materials Project or the Crystallography Open Database and relaxing it with the learned potential PET-OMat"}, "ground_state": {"method": "r²SCAN+rVV10", "program": "dft", "energy_above_hull_meV_per_atom": 17, "magnetic_order": "none"}, "notes_on_the_results": {"notes": ["ε∞ is 9.51 and ε₀ is 12.4, and 1/ε∞ − 1/ε₀, as a mean over directions, is 0.0246. The longitudinal polar modes that screen most lie between 8 and 36 meV. One mean stands for them only roughly.", "Electrons, at Γ: the conductivity mass is 0.11, and α uses ⟨√m⟩² = 0.11. Summed over the polar modes, α is 0.21, and with a mean phonon of 23 meV the length √(ħ/2mω) is 38.7 Å. The polaron is bound by 4.8 meV, and its mass is 0.12. Another valley at the zone-boundary point k = (0.5, 0.5, −0.5), 0.08 eV further from the gap, is left out.", "Holes, at Γ: the conductivity mass is 0.39, and α uses ⟨√m⟩² = 0.55. Summed over the polar modes, α is 0.42, and with a mean phonon of 24 meV the length √(ħ/2mω) is 16.9 Å. The polaron is bound by 10.3 meV, and its mass is 0.44. With the band's anisotropy, the coupling adds to the polaron's mass, to first order, as α = 0.71 would in a round band. By direction and band, the masses run from about 0.12 to 7.7 or more, so one mass stands for them only roughly.", "Each band within 0.12 eV of an edge is calculated out to 0.4 Å⁻¹ from it, and interpolated smoothly between the calculated directions. The conductivity mass is from the carriers' mean squared speed in those bands, by Boltzmann's weights. Their kT is set to two fifths of the phonons' energy, so that a parabolic band's current would be carried at that energy.", "For the coupling and the range of masses, a band is taken as a parabola in each direction, which understates α and the polaron's mass where it flattens further out. Where it doesn't reach the phonons' energy, the parabola is fitted where it comes nearest to that, and is rough. In the coupling, a split-off band counts by its Boltzmann factor at 300 K, or is left out if it's over 0.04 eV away and flat in some direction. A polaron's mass is the conductivity mass times the factor that Feynman's whole solution gives for the ellipsoid that best fits its band.", "With so narrow a calculated gap, ε∞ and a light band's mass can be far off, and the polarons' values with them."]}, "run_times": {"this_property": ["r²SCAN+rVV10 finite-difference Γ-point phonons with their ground state (7 atoms, 128 k-points): 2.2 min on 16 vCPUs (Intel Xeon).", "r²SCAN DFPT permittivity and Born charges with their ground state (7 atoms, 128 k-points, 363-point k-mesh for the density and further k-points of its own for the field's response): 33 min on 4 vCPUs (AMD EPYC 7571).", "r²SCAN+rVV10 single point with band energies (7 atoms, 128 k-points, bands at 105 k-points): 11 s on 16 vCPUs (Intel Xeon).", "r²SCAN+rVV10 single point with band energies, 3 runs (7 atoms, 128 k-points): from 16 s (bands at 12 k-points) to 17 s (bands at 7 k-points) on 4 vCPUs (Intel Xeon), summing to 49 s.", "Together these used 2.9 vCPU-hours."]}}